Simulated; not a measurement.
{"material": "amorphous SiO₂/largely crystalline HfO₂ with an oxide layer of 75% Al and 25% Pb", "family": "dipole layers between amorphous silica and largely crystalline hafnia", "design": {"dopant": "Pb", "codopant": "Al", "share": 75}, "added_cations_1e14_per_cm2": {"Al": 5.44, "Pb": 1.81}, "method": "Learned potentials made this structure. NEP89 quenched the two films, and PET-MAD relaxed them, and then, with every mass set to 25 u, melted the middle of the stack at 5000 K, held it at 3200 K for 4.5 ps, cooled it to 1400 K in 9 ps and then to 100 K, and relaxed it. r²SCAN at 500 eV (PAW, Γ point, dipole correction) then relaxed it for up to 12 steps, towards 0.12 eV/Å. Atoms tagged 0 stayed where the potentials put them, and those tagged 2 moved as one body. The undoped stacks' and crystalline oxides' values were calculated beforehand in the DFT code, with the same PAW files. A threshold shift is the vacuum step of a blank, which is the same stack with a layer of HfO₂, less this stack's.", "check_against_measurements": "This method missed its check: for six elements, differences between mean shifts were 0.32 V off, where 0.25 was allowed and predicting no change gives 0.44. That supports a large change's direction, and not its size. The other quantities are unchecked. Measured with Al alone, in other stacks: +40 mV for each 10¹⁴/cm² (Suarez-Segovia et al., IEEE Electron Device Letters), and +0.12 V for 0.56 nm of its oxide (Zheng et al., IEEE Transactions on Electron Devices, 2022). No measured shift was compared for Pb.", "limits": "There is no silicon channel, gate metal or fixed charge, and the layer was put at the interface by hand. The potentials have no explicit long-range electrostatics. PET-MAD's energies favour large dipoles more than r²SCAN's do, so it probably exaggerates differences between layers. The slab's free faces can set its gap. The melt's height is fixed by an assumed volume for each oxide, which the added thickness mostly repeats.", "note": "This is one small glass. Its step scatters from glass to glass by 0.6 to 1.2 V, depending on the layer, so only the mean of many is a prediction. A state's shares are as the DFT code divides it among the atoms, and another division would give other shares.", "zero_of_the_shifts": "The blank only adds HfO₂ to HfO₂, which should shift nothing, yet its vacuum step lies 0.26 ± 0.05 V from that of the stack with no layer, for an unknown cause. So the zero of these shifts is unsure by about that much, and those from the blank were mostly more negative than the measured ones. This layer's mean shift is negative from the blank and positive from the stack with no layer, so the calculation doesn't show which way it moves a threshold.", "threshold_shift_of_all_cells_V": {"mean": -0.208, "standard_error": 0.081, "cells": 128, "mean_from_the_stack_with_no_layer": 0.057}, "r2SCAN": {"vacuum_step_hafnia_less_silica_eV": -2.127, "slab_gap_eV": 3.687, "highest_filled_state_shares": {"O": 0.96, "Si": 0.01, "Hf": 0.01, "Al": 0.02, "Pb": 0.0}, "lowest_empty_state_shares": {"O": 0.39, "Si": 0.0, "Hf": 0.61, "Al": 0.0, "Pb": 0.0}, "threshold_shift_V": 0.712, "largest_force_left_eV_per_angstrom": 0.095, "dopants": {"Al": {"effective_coordination_number": 4.03, "oxygen_bond_angstrom": 1.787, "share_of_its_oxygens_on_Si": 0.65, "share_of_its_oxygens_on_Hf": 0.25}, "Pb": {"effective_coordination_number": 3.52, "oxygen_bond_angstrom": 2.4, "share_of_its_oxygens_on_Si": 0.89, "share_of_its_oxygens_on_Hf": 0.0}}, "Si_O_Si_bridges": 40, "oxygens_on_one_Si": 16, "O_O_bonds": 0}, "structure_from_the_learned_potentials": {"cell_angstrom": [10.5, 10.5, 29.0], "elements": "O O O O O Si Si O Si Si Si O Si Si O O O Si O Si Si O O Si Si Si O O O O O Si O O O O O O O O Si O O O Si O O O O O O O O Si O O O Si Si O Si Si Si O Si O Si O O O O O Hf O O O Hf O Hf O O O O O O O Hf O O O Hf Hf O O O O Hf O O O O O O Hf Hf O Hf O Hf O O Hf O O Hf Hf O O Hf O Hf O Hf O Hf O Hf O O Hf O Hf O O Hf O O O O O O O Hf Hf Al O Al Al O O O Pb O O O Al O Al Al O Pb O O", "tags": "1010110000001111001011010011000100110011101000010101110010110100101101102112222212121122122122212121111111122221112221122112111222121212212112111111111111111111111", "positions_angstrom": [[10.469, 7.497, 10.887], [6.463, 9.793, 5.431], [6.873, 5.604, 13.007], [7.145, 3.904, 5.812], [4.477, 5.172, 12.189], [9.28, 0.868, 9.168], [5.062, 9.721, 6.269], [4.737, 3.018, 6.355], [2.286, 0.317, 6.349], [1.471, 7.931, 7.618], [6.609, 5.971, 8.704], [3.157, 4.156, 8.085], [1.434, 2.886, 14.2], [9.409, 6.395, 11.396], [1.437, 8.359, 9.187], [9.918, 5.782, 12.771], [5.326, 6.929, 8.33], [5.747, 4.28, 6.547], [2.711, 9.525, 14.792], [3.699, 2.698, 7.545], [0.47, 8.931, 10.353], [4.276, 2.745, 11.329], [3.79, 0.089, 5.713], [3.42, 3.996, 11.92], [8.681, 3.822, 6.38], [6.807, 9.943, 8.699], [9.841, 10.001, 9.845], [0.197, 9.438, 13.996], [4.597, 8.189, 6.16], [6.177, 4.528, 8.098], [0.676, 4.201, 8.724], [3.75, 1.7, 10.176], [8.748, 3.639, 8.0], [8.982, 10.395, 5.492], [0.517, 1.885, 13.232], [6.521, 5.62, 10.303], [1.889, 9.407, 7.061], [8.011, 6.479, 7.984], [9.629, 2.309, 9.95], [7.646, 0.793, 9.131], [2.119, 3.861, 9.356], [4.516, 2.015, 8.764], [6.596, 4.212, 17.825], [9.978, 0.842, 7.708], [9.97, 1.032, 6.093], [5.452, 10.163, 7.809], [8.366, 7.775, 5.669], [2.225, 2.283, 9.824], [2.732, 6.909, 7.366], [1.216, 9.794, 11.53], [0.962, 0.732, 5.485], [9.225, 4.374, 17.939], [3.896, 0.21, 10.673], [1.226, 8.767, 15.001], [9.45, 2.54, 5.733], [2.49, 1.681, 7.222], [5.49, 7.483, 11.694], [7.912, 9.303, 6.01], [6.838, 8.418, 11.484], [6.628, 9.051, 10.005], [9.066, 6.73, 6.724], [5.871, 5.891, 11.802], [4.341, 6.862, 7.02], [4.889, 5.607, 6.115], [7.43, 2.329, 15.505], [9.337, 5.275, 6.042], [9.684, 3.858, 9.305], [6.734, 9.461, 12.671], [0.046, 7.358, 7.054], [2.441, 4.637, 10.745], [9.284, 5.056, 10.352], [7.828, 9.237, 7.644], [9.565, 9.398, 22.029], [6.718, 2.508, 19.618], [7.648, 3.676, 14.633], [0.178, 0.648, 21.749], [6.896, 7.648, 23.12], [5.745, 2.398, 23.559], [4.306, 2.396, 22.039], [2.937, 9.39, 23.501], [6.673, 7.958, 17.667], [0.493, 5.898, 23.565], [1.56, 5.866, 19.83], [5.746, 5.901, 23.559], [3.565, 0.172, 17.49], [4.103, 4.349, 17.798], [6.897, 4.149, 23.125], [2.936, 5.893, 23.513], [1.552, 9.364, 19.609], [0.178, 4.146, 21.752], [9.562, 2.398, 22.031], [2.693, 7.571, 19.402], [2.9, 0.646, 21.554], [5.425, 4.146, 21.743], [2.936, 2.388, 23.518], [1.187, 7.492, 17.997], [9.564, 5.898, 22.028], [1.175, 3.939, 18.248], [0.493, 2.395, 23.569], [9.274, 2.449, 19.779], [3.762, 2.363, 19.644], [2.012, 1.889, 15.389], [7.539, 1.17, 14.374], [5.407, 2.632, 17.972], [0.133, 5.8, 18.399], [4.107, 7.599, 17.896], [0.049, 9.352, 18.232], [5.427, 7.644, 21.733], [4.308, 5.894, 22.038], [2.903, 7.634, 21.553], [8.184, 2.402, 23.497], [7.927, 7.741, 19.425], [9.168, 0.396, 18.096], [4.063, 5.908, 19.887], [1.645, 7.643, 23.138], [1.643, 4.143, 23.145], [8.153, 4.148, 21.54], [8.9, 6.214, 15.25], [5.525, 5.997, 17.779], [8.153, 0.652, 21.54], [6.894, 0.649, 23.122], [9.308, 5.988, 19.916], [2.703, 0.533, 19.368], [8.184, 9.399, 23.49], [2.846, 4.287, 19.388], [4.06, 9.418, 19.852], [7.741, 0.678, 19.453], [2.9, 4.136, 21.561], [0.494, 9.396, 23.566], [4.31, 9.394, 22.031], [8.691, 2.252, 16.517], [1.645, 0.644, 23.14], [0.978, 9.67, 16.427], [0.181, 7.649, 21.744], [7.871, 4.249, 19.412], [5.745, 9.398, 23.552], [8.185, 5.902, 23.492], [9.339, 9.222, 19.944], [8.155, 7.646, 21.537], [6.728, 9.374, 19.752], [6.763, 6.046, 19.445], [5.423, 0.648, 21.737], [10.093, 2.424, 17.902], [5.284, 9.356, 18.221], [10.473, 5.845, 14.433], [9.169, 7.646, 17.721], [7.953, 7.536, 16.206], [7.405, 5.384, 14.65], [6.498, 6.207, 15.972], [1.141, 1.107, 18.319], [5.928, 2.319, 16.116], [3.559, 9.245, 12.228], [9.017, 0.218, 12.54], [8.101, 7.391, 11.461], [1.068, 7.167, 14.976], [0.23, 0.158, 12.788], [6.153, 0.649, 18.098], [7.926, 10.009, 13.856], [2.418, 0.309, 16.063], [7.944, 8.935, 15.215], [8.525, 2.444, 12.579], [2.633, 3.516, 13.245], [0.602, 4.177, 14.752]]}, "structure_after_r2SCAN": {"cell_angstrom": [10.5, 10.5, 29.0], "elements": "O O O O O Si Si O Si Si Si O Si Si O O O Si O Si Si O O Si Si Si O O O O O Si O O O O O O O O Si O O O Si O O O O O O O O Si O O O Si Si O Si Si Si O Si O Si O O O O O Hf O O O Hf O Hf O O O O O O O Hf O O O Hf Hf O O O O Hf O O O O O O Hf Hf O Hf O Hf O O Hf O O Hf Hf O O Hf O Hf O Hf O Hf O Hf O O Hf O Hf O O Hf O O O O O O O Hf Hf Al O Al Al O O O Pb O O O Al O Al Al O Pb O O", "tags": "1010110000001111001011010011000100110011101000010101110010110100101101102112222212121122122122212121111111122221112221122112111222121212212112111111111111111111111", "positions_angstrom": [[10.503, 7.517, 10.924], [6.463, 9.793, 5.431], [6.934, 5.589, 12.932], [7.145, 3.904, 5.812], [4.5, 5.18, 12.191], [9.27, 0.86, 9.158], [5.062, 9.721, 6.269], [4.737, 3.018, 6.355], [2.286, 0.317, 6.349], [1.471, 7.931, 7.618], [6.609, 5.971, 8.704], [3.157, 4.156, 8.085], [1.445, 2.899, 14.142], [9.43, 6.396, 11.367], [1.435, 8.347, 9.181], [9.932, 5.745, 12.729], [5.326, 6.929, 8.33], [5.747, 4.28, 6.547], [2.799, 9.494, 14.675], [3.699, 2.698, 7.545], [0.462, 8.941, 10.325], [4.272, 2.759, 11.323], [3.79, 0.089, 5.713], [3.433, 4.022, 11.897], [8.681, 3.822, 6.38], [6.807, 9.943, 8.699], [9.802, 9.97, 9.816], [0.304, 9.407, 13.853], [4.597, 8.189, 6.16], [6.177, 4.528, 8.098], [0.676, 4.201, 8.724], [3.757, 1.711, 10.175], [8.748, 3.639, 8.0], [8.982, 10.395, 5.492], [0.547, 1.901, 13.161], [6.53, 5.607, 10.289], [1.889, 9.407, 7.061], [8.011, 6.479, 7.984], [9.637, 2.301, 9.939], [7.636, 0.797, 9.131], [2.123, 3.87, 9.35], [4.516, 2.015, 8.764], [6.586, 4.203, 17.638], [9.978, 0.842, 7.708], [9.97, 1.032, 6.093], [5.452, 10.163, 7.809], [8.366, 7.775, 5.669], [2.23, 2.298, 9.834], [2.732, 6.909, 7.366], [1.238, 9.863, 11.428], [0.962, 0.732, 5.485], [9.238, 4.374, 17.753], [3.924, 0.222, 10.669], [1.311, 8.74, 14.874], [9.45, 2.54, 5.733], [2.49, 1.681, 7.222], [5.518, 7.472, 11.683], [7.912, 9.303, 6.01], [6.854, 8.409, 11.451], [6.617, 9.026, 9.979], [9.066, 6.73, 6.724], [5.89, 5.883, 11.776], [4.341, 6.862, 7.02], [4.889, 5.607, 6.115], [7.363, 2.329, 15.383], [9.337, 5.275, 6.042], [9.69, 3.852, 9.293], [6.735, 9.475, 12.611], [0.046, 7.358, 7.054], [2.461, 4.668, 10.723], [9.293, 5.068, 10.321], [7.828, 9.237, 7.644], [9.544, 9.402, 21.83], [6.726, 2.499, 19.433], [7.678, 3.675, 14.546], [0.157, 0.652, 21.551], [6.876, 7.652, 22.921], [5.724, 2.402, 23.36], [4.285, 2.4, 21.841], [2.916, 9.394, 23.303], [6.706, 7.986, 17.475], [0.472, 5.902, 23.366], [1.566, 5.863, 19.633], [5.725, 5.905, 23.36], [3.605, 0.184, 17.33], [4.101, 4.35, 17.618], [6.877, 4.153, 22.926], [2.915, 5.897, 23.314], [1.566, 9.36, 19.43], [0.158, 4.15, 21.554], [9.542, 2.402, 21.833], [2.708, 7.57, 19.207], [2.879, 0.65, 21.356], [5.405, 4.15, 21.545], [2.916, 2.392, 23.319], [1.212, 7.487, 17.815], [9.543, 5.902, 21.829], [1.178, 3.927, 18.071], [0.473, 2.399, 23.37], [9.283, 2.449, 19.581], [3.775, 2.364, 19.476], [2.032, 1.883, 15.302], [7.506, 1.179, 14.261], [5.396, 2.622, 17.808], [0.142, 5.795, 18.212], [4.137, 7.608, 17.721], [0.075, 9.35, 18.066], [5.406, 7.648, 21.535], [4.288, 5.898, 21.84], [2.882, 7.638, 21.355], [8.164, 2.406, 23.298], [7.93, 7.745, 19.236], [9.219, 0.389, 17.918], [4.062, 5.906, 19.696], [1.625, 7.647, 22.94], [1.623, 4.147, 22.946], [8.132, 4.152, 21.342], [8.943, 6.205, 15.183], [5.522, 5.988, 17.588], [8.132, 0.656, 21.341], [6.873, 0.653, 22.924], [9.306, 5.988, 19.722], [2.714, 0.534, 19.19], [8.164, 9.403, 23.291], [2.846, 4.282, 19.192], [4.07, 9.424, 19.664], [7.766, 0.68, 19.241], [2.88, 4.14, 21.362], [0.474, 9.4, 23.368], [4.289, 9.398, 21.832], [8.554, 2.233, 16.472], [1.625, 0.648, 22.942], [1.045, 9.666, 16.28], [0.16, 7.653, 21.546], [7.87, 4.243, 19.206], [5.725, 9.402, 23.354], [8.164, 5.906, 23.293], [9.336, 9.228, 19.754], [8.135, 7.65, 21.339], [6.729, 9.382, 19.568], [6.768, 6.054, 19.233], [5.403, 0.652, 21.539], [10.102, 2.424, 17.708], [5.312, 9.368, 18.04], [10.507, 5.824, 14.371], [9.196, 7.657, 17.56], [7.984, 7.554, 16.063], [7.461, 5.375, 14.561], [6.517, 6.225, 15.814], [1.157, 1.11, 18.157], [5.834, 2.339, 15.927], [3.539, 9.169, 12.095], [9.054, 0.24, 12.483], [8.126, 7.4, 11.414], [1.127, 7.14, 14.874], [0.265, 0.179, 12.708], [6.203, 0.647, 17.88], [7.937, 10.043, 13.75], [2.474, 0.297, 15.913], [8.041, 8.947, 15.077], [8.592, 2.488, 12.514], [2.623, 3.577, 13.217], [0.58, 4.148, 14.745]]}, "run_times": ["melt and quench of 2 cells with the learned potential PET-MAD, 64 runs (163 atoms): 2,264 to 5,360 s each on 4 vCPUs (AMD EPYC, Intel Xeon).", "r²SCAN relaxation, 128 runs (163 atoms): 98 to 851 s each on 16 vCPUs (AMD EPYC, Intel Xeon).", "HSE06 single point, 4 runs (163 atoms): 408 to 839 s each on 16 vCPUs (AMD EPYC, Intel Xeon)."]}